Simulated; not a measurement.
{"film": "amorphous Ga–Zn oxide (Ga:Zn = 1:1)", "defect": "one added H", "method": "Plane-wave PAW DFT in VASP 6.6.1, with the potentials In_d, Ga_d_GW, Zn, O and H, at 450 eV, in a periodic amorphous cell of about 72 metal atoms, made self-consistent at the one k-point (¼, ¼, ¼). Each run begins with a rough one in PBEsol, which in a charged cell gives a BRMIX warning, as it starts from neutral atoms. Every run is a single point at a structure that r²SCAN relaxed in our DFT code, in a cell that a learned potential had quenched. A defect's structure is a minimum from a search about one site. It needn't be the lowest there, nor its charge the stable one. The cell has one defect for about 100 O, and a uniform background cancels any charge. Its O are matched to the perfect film's by the least movement, which also names any vacant site, and a distance from the defect is from the nearest of that site and its H. r²SCAN and LAK are meta-GGAs, and HSE06 is a screened hybrid. A hyperfine coupling, as ESR or ENDOR sees it, is between the cell's one unpaired electron and a nucleus, with the atoms at rest, scalar relativity and no spin–orbit coupling. It has an isotropic (Fermi contact) part and a dipolar one, and its principal values include both. The core's polarisation is included for O, and left out for the metals. The nuclear g-factors are 5.586 for ¹H, −0.758 for ¹⁷O, 1.231 for ¹¹⁵In, 1.344 for ⁶⁹Ga and 0.350 for ⁶⁷Zn, from PySCF's table. An atom's spin is that within its own sphere, so the atoms' spins add up to less than one, and H's small sphere holds only about 37% of a neutral H atom's. The spread is the share of the atoms over which the spin lies, by the participation ratio of their spins' sizes. The pattern's standard deviation is that in field of all the ESR lines together, resolved splittings included, from the couplings of all the cell's In, Ga and H, taken as those isotopes, over all directions, at a g of 2 and in a much greater field. It isn't one line's width, and where one nucleus gives most of it, ESR may see separate lines. In, Ga and Zn count as bonded to O within 2.65, 2.35 and 2.5 Å, and to H within 2.45, 2.2 and 2.25, and H to O within 1.3.", "film's_making": "The film is modelled by 8 cubic, periodic and stoichiometric cells of 162 atoms, with no surface and no hydrogen of their own. A learned potential cooled each from a melt, at 10 K/ps from 1,900 to 700 K, at no pressure. r²SCAN relaxed the cells to zero pressure, though a cube keeps a shear stress of about 1 GPa, and aged them: it put a vacancy (neutral, and +2) or a proton at each O, or a hydride beside each metal atom, relaxed, undid that and relaxed again, and kept any form that was over 0.04 eV lower with no O–O or metal–metal bond. A wider search can still find lower ones. A sputtered or ALD film isn't made so, and its structure may differ.", "known_errors": "Such a form is almost never the stable one, and many sites have none. Of about 2,100, 99% lay over the mean of the two neighbouring charges in HSE06, and a neutral H atom by 1.7 to 3.2 eV. In eight small radicals in r²SCAN, each element's largest principal values were on average within 3% of those of PySCF with all electrons. In another, whose spin lies in a p orbital of O, r²SCAN's isotropic part there was 50% too large, and HSE06's 4%. At a Zn with spin in its d shell, the core's term that is left out can exceed the isotropic coupling. In six defects' cells in r²SCAN, four k-points moved the largest isotropic coupling by at most 3%, though in three the gap closed, so a larger cell, which wasn't tried, might not hold the electron so. LAK's and HSE06's values are at r²SCAN's structure, and would differ at their own. No second code has repeated a film.", "lab_check": "Against the largest principal values at ten nuclei, of interstitial Zn in ZnSe, H in CaF₂, muonium in MgO and the radicals ZnH, GaO and InO, HSE06's median miss was 5%, with eight within 30%, which passes our bars of 15% and three quarters. r²SCAN's was 5%, and LAK's 6%. But the only Ga and In among them, in GaO and InO, were 46 and 68% too small in HSE06, 30 and 44% in r²SCAN, and 10 and 12% in LAK. We found no measured coupling of a vacancy, or in a film.", "series": "Hyperfine couplings: added H atoms in amorphous Ga–Zn oxide (Ga:Zn = 1:1)", "cell": {"name": "cell 5, site 85", "atoms_with_no_defect": "Ga36 Zn36 O90", "side_Å": 12.7, "film's_density_g/cm³": 5.17}, "charge": "0", "hydrogen_is": "H on metal", "about_this_form": ["This form is a minimum in r²SCAN, but not in HSE06. Relaxing it in HSE06 in our DFT code led to another structure, with a move of 1.6 Å and a formation energy about 1.2 eV lower, whose highest electron lies in the conduction band. All values here, HSE06's included, are at r²SCAN's structure."], "electrons": "one fewer than O²⁻, OH⁻, H⁻ and H₂ need, as with a neutral H atom or a hole on O", "energy_over_the_mean_of_the_two_neighbouring_charges'_forms_(at_−1,_the_one_that_was_searched_as_H⁻_on_metal)_in_HSE06_in_dft,_which_is_positive_if_this_form_is_never_the_stable_one_eV": 2.31, "spin's_spread": {"r²SCAN": 0.042, "LAK": 0.042, "HSE06": 0.034}, "atom_with_the_most_spin_in_its_sphere": {"r²SCAN": "H 162", "LAK": "H 162", "HSE06": "H 162"}, "nuclei,_which_are_any_H_and_the_atoms_with_the_most_spin_or_contact_density": [{"nucleus": "¹H of atom 162", "neighbours_(and_how_many_O_each_metal_has)": "Zn at 1.76 Å (4 O), Zn at 1.89 Å (4 O); nearest O at 2.27 and 2.30 Å", "spin_in_s,_p_and_d": {"r²SCAN": "0.210 0.001 0.000", "LAK": "0.208 0.000 0.000", "HSE06": "0.242 0.000 0.000"}, "isotropic_coupling_MHz": {"HSE06": 920}, "principal_values_MHz": {"HSE06": [917, 921, 923]}}, {"nucleus": "¹⁷O of atom 131", "neighbours_(and_how_many_O_each_metal_has)": "Ga at 1.85 Å (4 O), Zn at 2.02 Å (4 O), Zn at 2.05 Å (4 O), Zn at 2.15 Å (5 O)", "from_the_defect_Å": 2.3, "in_the_perfect_film": "Ga at 1.82 Å (4 O), Zn at 1.91 Å (4 O), Zn at 1.93 Å (5 O)", "moved_from_there_Å": 0.57, "spin_in_s,_p_and_d": {"r²SCAN": "0.006 0.155 0.000", "LAK": "0.007 0.162 0.000", "HSE06": "0.007 0.167 0.000"}, "isotropic_coupling_MHz": {"HSE06": -50}, "principal_values_MHz": {"HSE06": [-18, -18, -115]}}, {"nucleus": "¹⁷O of atom 137", "neighbours_(and_how_many_O_each_metal_has)": "Ga at 1.86 Å (4 O), Ga at 1.88 Å (4 O), Zn at 2.12 Å (5 O); H at 2.27 Å", "from_the_defect_Å": 2.27, "in_the_perfect_film": "Ga at 1.88 Å (4 O), Ga at 1.88 Å (4 O), Zn at 2.20 Å (6 O), Zn at 2.26 Å (5 O)", "moved_from_there_Å": 0.24, "spin_in_s,_p_and_d": {"r²SCAN": "0.003 0.083 0.000", "LAK": "0.003 0.086 0.000", "HSE06": "0.004 0.080 0.000"}, "isotropic_coupling_MHz": {"HSE06": -24.9}, "principal_values_MHz": {"HSE06": [-8.9, -9.3, -56.4]}}, {"nucleus": "⁶⁷Zn of atom 54", "neighbours": "O at 1.91, 2.00, 2.05 and 2.16 Å; H at 1.76 Å; nearest metal Zn at 2.88 Å", "from_the_defect_Å": 1.76, "in_the_perfect_film": "O at 1.90, 1.91, 1.96 and 2.16 Å; nearest metal Ga at 2.88 Å", "moved_from_there_Å": 0.14, "spin_in_s,_p_and_d": {"r²SCAN": "-0.008 0.007 0.063", "LAK": "-0.009 0.005 0.066", "HSE06": "-0.008 0.010 0.054"}, "isotropic_coupling_MHz": {"HSE06": -37.4}, "principal_values_MHz": {"HSE06": [-22.7, -37.7, -52.0]}}, {"nucleus": "⁶⁷Zn of atom 39", "neighbours": "O at 1.94, 2.02, 2.03 and 2.11 Å; H at 1.89 Å; nearest metal Zn at 2.80 Å", "from_the_defect_Å": 1.89, "in_the_perfect_film": "O at 1.93, 1.95, 2.03, 2.26 and 2.29 Å; nearest metal Zn at 2.78 Å", "moved_from_there_Å": 0.31, "spin_in_s,_p_and_d": {"r²SCAN": "-0.006 0.001 0.039", "LAK": "-0.006 0.000 0.040", "HSE06": "-0.007 0.001 0.033"}, "isotropic_coupling_MHz": {"HSE06": -31.6}, "principal_values_MHz": {"HSE06": [-22.7, -32.3, -39.8]}}, {"nucleus": "⁶⁹Ga of atom 25", "neighbours": "O at 1.82, 1.83, 1.83 and 1.88 Å; nearest metal Ga at 3.03 Å", "from_the_defect_Å": 2.47, "in_the_perfect_film": "O at 1.82, 1.82, 1.82 and 1.88 Å; nearest metal Zn at 3.04 Å", "moved_from_there_Å": 0.09, "spin_in_s,_p_and_d": {"r²SCAN": "-0.002 -0.004 -0.001", "LAK": "-0.002 -0.004 -0.001", "HSE06": "-0.002 -0.004 -0.001"}, "isotropic_coupling_MHz": {"HSE06": -31.4}, "principal_values_MHz": {"HSE06": [-30.7, -31.6, -31.9]}}, {"nucleus": "⁶⁹Ga of atom 28", "neighbours": "O at 1.81, 1.85, 1.91 and 1.94 Å; nearest metal Ga at 2.87 Å", "from_the_defect_Å": 3.19, "in_the_perfect_film": "O at 1.81, 1.82, 1.88 and 1.95 Å; nearest metal Zn at 2.93 Å", "moved_from_there_Å": 0.31, "spin_in_s,_p_and_d": {"r²SCAN": "-0.001 -0.002 0.001", "LAK": "-0.002 -0.002 0.001", "HSE06": "-0.001 -0.002 0.000"}, "isotropic_coupling_MHz": {"HSE06": -24.6}, "principal_values_MHz": {"HSE06": [-23.5, -24.9, -25.4]}}], "ESR_pattern's_standard_deviation_mT": {"whole": {"r²SCAN": 14.6, "LAK": 14.4, "HSE06": 16.5}, "without_the_nucleus_that_adds_most": {"r²SCAN": 1.8, "LAK": 2.2, "HSE06": 1.7}}, "run_times": ["r²SCAN single point with spin, and hyperfine couplings, in VASP (163 atoms): 1,346 s on 16 vCPUs (Intel Xeon).", "LAK single point with spin, and hyperfine couplings, in VASP (163 atoms): 2,416 s on 16 vCPUs (AMD EPYC).", "HSE06 single point with spin, and hyperfine couplings, in VASP (163 atoms): 7,496 s on 32 vCPUs (AMD EPYC)."]}